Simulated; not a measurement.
{"material": "Hf₂Ga on GaP(001)", "family": "metallic compounds on III–V and II–VI semiconductors", "design": {"semiconductor": "GaP", "face": "(001)", "contact": "Hf2Ga"}, "name": "Hf₂Ga on GaP(001)", "semiconductor": "GaP", "semiconductor_face": "(001)", "contact": "Hf2Ga", "contact_structure": "relaxed from COD 1524524", "contact_space_group": "I4/mcm", "spin": "none, so any magnetic order is left out", "terminating_element": null, "segregated_element": null, "method": "Periodic cells of alternating semiconductor and contact, each with two interfaces and its own orientation of the contact, which takes the strain. The learned potential PET-MAD chose each cell's endings and arrangement. Our DFT code then relaxed all but the semiconductor's middle in r²SCAN (PAW, 480 eV). A barrier joins r²SCAN's Fermi level to the bulk's HSE06 band edges through the electrostatic potential in that middle, with spin–orbit coupling in the valence edge. It and the interface energy are means of the cell's two interfaces. The interface energy is against the bulk semiconductor and the strained contact, whose strain energy is the learned potential's, at the chemical potentials given, which are in the middle of any range that is left free, and against the pure element for any added atoms. That with no reservoir has each cell at the potentials that favour it least, of those that the two crystals allow. A relaxation has settled once its forces are under 0.12 eV/Å and the next step promises under 0.03 eV, or once they are under 0.35 eV/Å and two steps have gained under 0.03 eV.", "check_against_measurements": {"summary": "This method failed its comparison with measurements on such contacts. Against 47 published barriers of cleanly laid contacts on III–V crystals, nearly all pure metals and two on an antimony-covered face, it was 0.30 eV off (root mean square), and 0.19 eV too low on average. The difference between two contacts on one crystal was 0.22 eV off, which is worse than the 0.17 eV of predicting none, though the difference between two semiconductors under one metal did beat that. These compounds, the ordered alloys and interface energies are unchecked. So these values are this method's, and aren't known to be a real contact's.", "properties": {}}, "notes": ["every interface is clean and at 0 K; the search lets the outer 3 to 4 Å of each crystal mix, which for a reactive metal can take up most or all of the contact, as that may be only 11 Å thick", "the search is short and can miss the lowest arrangement, and the barriers have no image lowering or band bending", "the k-mesh is shifted to leave out the zone's centre, so states at a band's very edge aren't sampled; a negative barrier means that the Fermi level lies in the band, and its size is rough", "VASP supplied the band edges' small steps from the k-mesh to the true extrema, and the spin–orbit shift"], "caution": "Some of these results are doubtful; see the notes after them.", "electron_barrier_eV": 0.95, "hole_barrier_eV": 1.28, "hse06_band_gap_eV": 2.23, "interface_energy_J_per_m2": 0.04, "interface_energy_with_no_reservoir_J_per_m2": 0.61, "values_are": "means over the cells", "cells_without_a_result": 0, "barrier_standard_error_eV": 0.12, "barrier_standard_error_is": "from the difference between a cell's two interfaces", "chemical_potentials_against_the_elements_eV": {"Ga": -0.53, "P": -0.53, "Hf": -0.44}, "cells": [{"contact_face": "(110)", "contact_strains_percent": [3.5, -3.8], "area_angstrom2": 74.3, "formula": "Ga58Hf43P46", "electron_barrier_eV": 0.94, "hole_barrier_eV": 1.29, "interface_energy_J_per_m2": -0.06, "rough_electron_barriers_at_the_semiconductors_upper_and_lower_faces_from_the_field_in_its_middle_eV": [1.08, 0.8], "depth_of_the_deepest_atom_whose_bonding_differs_from_the_bulks_angstrom": 4.1, "k_mesh": [6, 2, 1], "largest_force_eV_per_angstrom": 0.115, "relaxation_settled": true, "thickest_mixed_layer_angstrom": 2.3, "contact_atoms": 61, "contact_atoms_over_3.6_angstrom_from_the_semiconductors": 35, "structure_from_the_learned_potential": {"lattice_angstrom": [[3.854, 3.854, 0.0], [-11.561, 7.707, 0.0], [4.942, -0.119, 38.679]], "species": ["Hf", "Hf", "Hf", "Ga", "Ga", "Ga", "Ga", "Ga", "Ga", "Hf", "Hf", "Hf", "Hf", "Hf", "Hf", "Hf", "Hf", "P", "P", "P", "P", "P", "Hf", "Hf", "Ga", "Ga", "Ga", "Ga", "Ga", "P", "P", "P", "P", "P", "Ga", "Ga", "Ga", "Ga", "Ga", "P", "P", "P", "P", "P", "Ga", "Ga", "Ga", "Ga", "Ga", "P", "P", "P", "P", "P", "Ga", "Ga", "Ga", "Ga", "Ga", "P", "P", "P", "P", "P", "Ga", "Ga", "Ga", "Ga", "Ga", "P", "P", "P", "P", "P", "Ga", "Ga", "Ga", "Ga", "Ga", "P", "P", "P", "P", "P", "Ga", "Ga", "Ga", "Ga", "Ga", "P", "P", "P", "P", "P", "Ga", "Ga", "Ga", "Ga", "Ga", "Hf", "P", "P", "P", "P", "P", "Hf", "Hf", "Hf", "Hf", "Hf", "P", "Hf", "Hf", "Hf", "Ga", "Ga", "Ga", "Ga", "Ga", "Ga", "Hf", "Hf", "Hf", "Hf", "Hf", "Hf", "Hf", "Hf", "Hf", "Hf", "Hf", "Hf", "Ga", "Ga", "Ga", "Ga", "Ga", "Ga", "Hf", "Hf", "Hf", "Hf", "Hf", "Hf", "Hf", "Hf", "Hf"], "cartesian_positions_angstrom": [[-0.005, 1.924, -15.105], [-1.301, 7.045, -14.613], [-6.419, 8.363, -14.603], [-2.497, 2.574, -13.971], [-0.66, 4.407, -13.963], [-9.071, 8.983, -13.962], [-7.044, 10.996, -13.957], [-3.856, 7.708, -13.703], [-5.781, 5.777, -13.701], [1.927, 3.852, -13.623], [-3.19, 5.031, -12.784], [-8.372, 6.523, -12.782], [-0.0, 1.928, -11.818], [-5.597, 7.558, -11.486], [-2.117, 7.849, -11.49], [0.137, 5.657, -11.538], [-7.85, 9.759, -11.53], [-1.718, 3.707, -11.074], [-9.844, 7.851, -11.078], [1.927, 3.858, -11.085], [-3.92, 5.978, -10.416], [-7.636, 5.579, -10.418], [-7.894, 7.793, -9.272], [-3.669, 3.758, -9.273], [-1.561, 5.593, -9.207], [-6.144, 9.808, -9.198], [-10.072, 9.798, -9.148], [-1.482, 1.754, -9.142], [-5.777, 5.779, -8.824], [-1.876, 7.635, -7.503], [-5.827, 7.772, -7.501], [-1.875, 3.831, -7.478], [-9.684, 7.721, -7.478], [1.926, 3.848, -7.562], [-7.789, 11.548, -6.128], [-3.851, 7.708, -6.143], [-7.739, 7.703, -6.067], [0.081, 3.868, -6.128], [-3.819, 3.858, -6.067], [0.0, 1.927, -4.769], [-7.708, 5.781, -4.769], [-7.708, 9.634, -4.769], [0.0, 5.781, -4.769], [-3.854, 5.781, -4.769], [-5.781, 9.634, -3.406], [-1.927, 5.781, -3.406], [-5.781, 5.781, -3.406], [1.927, 1.927, -3.406], [-1.927, 1.927, -3.406], [-9.634, 7.708, -2.044], [-1.927, 7.708, -2.044], [-5.781, 7.708, -2.044], [1.927, 3.854, -2.044], [-1.927, 3.854, -2.044], [-3.854, 7.708, -0.681], [0.0, 3.854, -0.681], [-3.854, 3.854, -0.681], [-7.708, 7.708, -0.681], [3.854, 3.854, -0.681], [-7.708, 5.781, 0.681], [0.0, 5.781, 0.681], [-3.854, 5.781, 0.681], [-7.708, 9.634, 0.681], [0.0, 1.927, 0.681], [-1.927, 5.781, 2.044], [-9.634, 9.634, 2.044], [-1.927, 1.927, 2.044], [-5.781, 5.781, 2.044], [-5.781, 9.634, 2.044], [-1.927, 7.708, 3.406], [1.927, 3.854, 3.406], [-1.927, 3.854, 3.406], [-5.781, 7.708, 3.406], [-9.634, 7.708, 3.406], [0.0, 3.854, 4.769], [-7.708, 7.708, 4.769], [3.854, 3.854, 4.769], [-3.854, 3.854, 4.769], [-3.854, 7.708, 4.769], [0.035, 5.785, 6.102], [-7.717, 9.636, 6.145], [0.021, 1.926, 6.13], [-3.864, 5.783, 6.166], [-7.735, 5.769, 6.149], [-1.905, 1.954, 7.461], [-1.867, 5.804, 7.449], [1.927, 1.926, 7.506], [-5.806, 9.634, 7.52], [-5.822, 5.794, 7.524], [1.91, 3.889, 8.845], [-5.928, 7.709, 8.888], [-1.912, 3.885, 8.813], [-9.648, 7.726, 8.913], [-1.891, 7.676, 8.908], [-4.019, 7.223, 10.088], [-0.008, 3.939, 10.176], [-0.052, 0.118, 10.198], [-3.734, 4.523, 10.308], [-7.822, 7.57, 10.45], [-1.725, 6.555, 11.403], [-0.105, 2.084, 11.72], [-7.794, 9.902, 11.84], [-5.632, 9.404, 12.018], [-5.967, 5.088, 12.08], [0.083, 4.974, 12.4], [-2.39, 3.428, 12.451], [-4.373, 7.43, 12.92], [-9.719, 8.53, 12.957], [-7.488, 6.74, 13.085], [2.456, 4.115, 13.057], [-2.747, 5.701, 13.748], [-0.135, 3.023, 14.372], [-5.256, 4.359, 14.428], [-6.646, 9.515, 14.408], [2.332, 2.412, 15.264], [-2.707, 3.643, 15.304], [0.385, 0.479, 15.272], [-4.0, 8.871, 15.304], [-5.907, 6.969, 15.327], [-0.812, 5.605, 15.42], [-8.566, 7.579, 16.14], [1.722, 4.958, 16.229], [-3.376, 6.314, 16.304], [-7.67, 10.511, 17.641], [-6.309, 5.383, 17.644], [-1.243, 4.096, 17.723], [0.794, 2.063, 17.641], [-5.564, 8.514, 17.676], [-4.288, 3.369, 17.69], [-8.556, 7.584, 19.08], [-3.393, 6.28, 19.204], [1.702, 5.025, 19.149], [0.41, 0.55, 19.996], [-5.956, 6.912, 20.006], [-0.833, 5.662, 20.117], [2.327, 2.464, 20.001], [-4.001, 8.853, 20.011], [-2.768, 3.717, 20.126], [-0.213, 3.095, 21.052], [-6.622, 9.516, 20.758], [-5.316, 4.373, 21.068], [-9.581, 8.605, 22.28], [-4.388, 7.285, 22.401], [-3.172, 2.207, 22.54], [2.709, 4.032, 22.393], [-7.518, 6.567, 22.288], [-2.362, 5.256, 22.535]]}, "structure_relaxed_in_r2scan": {"lattice_angstrom": [[3.854, 3.854, 0.0], [-11.561, 7.707, 0.0], [4.943, -0.076, 38.651]], "species": ["Hf", "Hf", "Hf", "Ga", "Ga", "Ga", "Ga", "Ga", "Ga", "Hf", "Hf", "Hf", "Hf", "Hf", "Hf", "Hf", "Hf", "P", "P", "P", "P", "P", "Hf", "Hf", "Ga", "Ga", "Ga", "Ga", "Ga", "P", "P", "P", "P", "P", "Ga", "Ga", "Ga", "Ga", "Ga", "P", "P", "P", "P", "P", "Ga", "Ga", "Ga", "Ga", "Ga", "P", "P", "P", "P", "P", "Ga", "Ga", "Ga", "Ga", "Ga", "P", "P", "P", "P", "P", "Ga", "Ga", "Ga", "Ga", "Ga", "P", "P", "P", "P", "P", "Ga", "Ga", "Ga", "Ga", "Ga", "P", "P", "P", "P", "P", "Ga", "Ga", "Ga", "Ga", "Ga", "P", "P", "P", "P", "P", "Ga", "Ga", "Ga", "Ga", "Ga", "Hf", "P", "P", "P", "P", "P", "Hf", "Hf", "Hf", "Hf", "Hf", "P", "Hf", "Hf", "Hf", "Ga", "Ga", "Ga", "Ga", "Ga", "Ga", "Hf", "Hf", "Hf", "Hf", "Hf", "Hf", "Hf", "Hf", "Hf", "Hf", "Hf", "Hf", "Ga", "Ga", "Ga", "Ga", "Ga", "Ga", "Hf", "Hf", "Hf", "Hf", "Hf", "Hf", "Hf", "Hf", "Hf"], "cartesian_positions_angstrom": [[0.0, 1.93, -15.096], [-1.262, 7.071, -14.617], [-6.445, 8.337, -14.604], [-2.473, 2.597, -13.964], [-0.679, 4.415, -13.964], [-9.092, 8.965, -13.955], [-7.036, 11.0, -13.956], [-3.851, 7.703, -13.728], [-5.781, 5.774, -13.742], [1.924, 3.855, -13.67], [-3.202, 5.046, -12.788], [-8.361, 6.508, -12.79], [-0.0, 1.926, -11.908], [-5.586, 7.536, -11.515], [-2.124, 7.872, -11.511], [0.156, 5.632, -11.564], [-7.868, 9.78, -11.554], [-1.736, 3.704, -11.101], [-9.826, 7.851, -11.103], [1.925, 3.854, -11.069], [-3.914, 5.96, -10.422], [-7.647, 5.597, -10.422], [-7.875, 7.836, -9.232], [-3.687, 3.72, -9.234], [-1.606, 5.558, -9.368], [-6.099, 9.849, -9.367], [-10.08, 9.794, -9.133], [-1.469, 1.765, -9.132], [-5.779, 5.781, -8.823], [-1.895, 7.637, -7.514], [-5.811, 7.78, -7.513], [-1.89, 3.848, -7.482], [-9.671, 7.709, -7.481], [1.927, 3.854, -7.562], [-7.78, 11.536, -6.144], [-3.853, 7.708, -6.151], [-7.721, 7.707, -6.09], [0.072, 3.879, -6.144], [-3.84, 3.854, -6.09], [0.0, 1.927, -4.769], [-7.708, 5.781, -4.769], [-7.708, 9.634, -4.769], [0.0, 5.781, -4.769], [-3.854, 5.781, -4.769], [-5.781, 9.634, -3.406], [-1.927, 5.781, -3.406], [-5.781, 5.781, -3.406], [1.927, 1.927, -3.406], [-1.927, 1.927, -3.406], [-9.634, 7.708, -2.044], [-1.927, 7.708, -2.044], [-5.781, 7.708, -2.044], [1.927, 3.854, -2.044], [-1.927, 3.854, -2.044], [-3.854, 7.708, -0.681], [0.0, 3.854, -0.681], [-3.854, 3.854, -0.681], [-7.708, 7.708, -0.681], [3.854, 3.854, -0.681], [-7.708, 5.781, 0.681], [0.0, 5.781, 0.681], [-3.854, 5.781, 0.681], [-7.708, 9.634, 0.681], [0.0, 1.927, 0.681], [-1.927, 5.781, 2.044], [-9.634, 9.634, 2.044], [-1.927, 1.927, 2.044], [-5.781, 5.781, 2.044], [-5.781, 9.634, 2.044], [-1.927, 7.708, 3.406], [1.927, 3.854, 3.406], [-1.927, 3.854, 3.406], [-5.781, 7.708, 3.406], [-9.634, 7.708, 3.406], [0.0, 3.854, 4.769], [-7.708, 7.708, 4.769], [3.854, 3.854, 4.769], [-3.854, 3.854, 4.769], [-3.854, 7.708, 4.769], [0.02, 5.782, 6.096], [-7.711, 9.632, 6.145], [0.021, 1.92, 6.121], [-3.872, 5.778, 6.159], [-7.752, 5.766, 6.145], [-1.911, 1.943, 7.449], [-1.88, 5.796, 7.467], [1.928, 1.904, 7.51], [-5.815, 9.618, 7.554], [-5.839, 5.755, 7.52], [1.91, 3.877, 8.825], [-5.923, 7.659, 8.887], [-1.909, 3.856, 8.797], [-9.668, 7.722, 8.942], [-1.9, 7.661, 8.927], [-4.048, 7.186, 10.177], [0.007, 3.936, 10.178], [-0.083, 0.12, 10.236], [-3.731, 4.482, 10.26], [-7.813, 7.577, 10.453], [-1.736, 6.537, 11.458], [-0.069, 2.097, 11.716], [-7.776, 9.891, 11.835], [-5.567, 9.364, 11.946], [-5.971, 5.078, 12.117], [0.119, 4.978, 12.385], [-2.343, 3.397, 12.386], [-4.332, 7.457, 13.004], [-9.676, 8.576, 12.921], [-7.477, 6.723, 13.146], [2.514, 4.124, 13.024], [-2.754, 5.66, 13.779], [-0.124, 3.064, 14.376], [-5.285, 4.426, 14.495], [-6.598, 9.565, 14.315], [2.378, 2.443, 15.239], [-2.698, 3.689, 15.317], [0.407, 0.504, 15.243], [-4.031, 8.908, 15.358], [-5.912, 7.037, 15.369], [-0.796, 5.67, 15.396], [-8.554, 7.615, 16.143], [1.736, 4.993, 16.171], [-3.38, 6.36, 16.293], [-7.648, 10.563, 17.621], [-6.31, 5.435, 17.659], [-1.201, 4.152, 17.698], [0.816, 2.103, 17.606], [-5.587, 8.563, 17.698], [-4.303, 3.421, 17.676], [-8.551, 7.63, 19.071], [-3.392, 6.319, 19.185], [1.707, 5.07, 19.08], [0.404, 0.596, 19.966], [-5.95, 6.95, 20.007], [-0.82, 5.702, 20.075], [2.33, 2.521, 19.968], [-4.003, 8.891, 20.008], [-2.761, 3.754, 20.081], [-0.202, 3.13, 21.032], [-6.626, 9.552, 20.738], [-5.317, 4.416, 21.057], [-9.586, 8.667, 22.244], [-4.38, 7.32, 22.382], [-3.17, 2.249, 22.489], [2.717, 4.066, 22.353], [-7.513, 6.595, 22.27], [-2.345, 5.286, 22.478]]}}, {"contact_face": "(110)", "contact_strains_percent": [1.6, -2.1], "area_angstrom2": 74.3, "formula": "Ga58Hf46P46", "electron_barrier_eV": 1.01, "hole_barrier_eV": 1.22, "interface_energy_J_per_m2": 0.04, "rough_electron_barriers_at_the_semiconductors_upper_and_lower_faces_from_the_field_in_its_middle_eV": [0.75, 1.28], "depth_of_the_deepest_atom_whose_bonding_differs_from_the_bulks_angstrom": 4.1, "k_mesh": [6, 2, 1], "largest_force_eV_per_angstrom": 0.099, "relaxation_settled": true, "thickest_mixed_layer_angstrom": 3.1, "contact_atoms": 64, "contact_atoms_over_3.6_angstrom_from_the_semiconductors": 38, "structure_from_the_learned_potential": {"lattice_angstrom": [[3.854, 3.854, 0.0], [-11.561, 7.707, 0.0], [-5.183, 3.568, 40.057]], "species": ["Hf", "Hf", "Hf", "Ga", "Ga", "Ga", "Ga", "Ga", "Ga", "Hf", "Hf", "Hf", "P", "Hf", "Hf", "Hf", "P", "Hf", "Hf", "P", "P", "P", "Hf", "Ga", "Ga", "Ga", "Ga", "Ga", "P", "P", "P", "P", "P", "Ga", "Ga", "Ga", "Ga", "Ga", "P", "P", "P", "P", "P", "Ga", "Ga", "Ga", "Ga", "Ga", "P", "P", "P", "P", "P", "Ga", "Ga", "Ga", "Ga", "Ga", "P", "P", "P", "P", "P", "Ga", "Ga", "Ga", "Ga", "Ga", "P", "P", "P", "P", "P", "Ga", "Ga", "Ga", "Ga", "Ga", "P", "P", "P", "P", "P", "Ga", "Ga", "Ga", "Ga", "Ga", "P", "P", "P", "P", "P", "Ga", "Ga", "Ga", "Ga", "Ga", "Hf", "P", "P", "P", "P", "P", "Hf", "Hf", "Hf", "P", "Hf", "Hf", "Hf", "Hf", "Hf", "Hf", "Hf", "Hf", "Hf", "Ga", "Ga", "Ga", "Ga", "Ga", "Ga", "Hf", "Hf", "Hf", "Hf", "Hf", "Hf", "Hf", "Hf", "Hf", "Hf", "Hf", "Hf", "Ga", "Ga", "Ga", "Ga", "Ga", "Ga", "Hf", "Hf", "Hf", "Hf", "Hf", "Hf", "Hf", "Hf", "Hf"], "cartesian_positions_angstrom": [[-6.668, 11.193, -15.079], [-0.281, 4.8, -14.813], [-5.449, 5.993, -14.776], [-8.614, 9.282, -14.102], [0.416, 2.224, -13.994], [-2.186, 2.835, -13.836], [-3.572, 7.98, -13.816], [-6.138, 8.617, -13.929], [-0.982, 7.26, -13.683], [2.425, 4.103, -13.32], [-8.062, 6.728, -13.178], [-3.041, 5.413, -12.832], [-10.392, 7.789, -12.401], [0.317, 5.852, -11.467], [-8.316, 9.406, -11.282], [-5.929, 4.698, -11.491], [-1.682, 4.048, -11.163], [-5.416, 8.201, -11.339], [0.098, 2.222, -11.153], [2.048, 4.04, -10.828], [-3.797, 6.458, -10.548], [-7.668, 6.598, -10.599], [-3.703, 4.152, -9.343], [-1.526, 5.871, -9.23], [-6.208, 9.773, -9.092], [-5.905, 5.936, -8.939], [-1.381, 1.808, -8.769], [1.549, 1.875, -8.834], [-1.844, 7.72, -7.508], [-5.795, 7.83, -7.588], [-9.694, 7.663, -7.509], [-1.915, 3.87, -7.501], [1.932, 3.787, -7.452], [-7.718, 11.536, -6.099], [-3.877, 7.717, -6.166], [-7.724, 7.707, -6.165], [0.047, 3.872, -6.106], [-3.82, 3.854, -6.068], [0.0, 1.927, -4.769], [-7.708, 5.781, -4.769], [-7.708, 9.634, -4.769], [0.0, 5.781, -4.769], [-3.854, 5.781, -4.769], [-5.781, 9.634, -3.406], [-1.927, 5.781, -3.406], [-5.781, 5.781, -3.406], [1.927, 1.927, -3.406], [-1.927, 1.927, -3.406], [-9.634, 7.708, -2.044], [-1.927, 7.708, -2.044], [-5.781, 7.708, -2.044], [1.927, 3.854, -2.044], [-1.927, 3.854, -2.044], [-3.854, 7.708, -0.681], [0.0, 3.854, -0.681], [-3.854, 3.854, -0.681], [-7.708, 7.708, -0.681], [3.854, 3.854, -0.681], [-7.708, 5.781, 0.681], [0.0, 5.781, 0.681], [-3.854, 5.781, 0.681], [-7.708, 9.634, 0.681], [0.0, 1.927, 0.681], [-1.927, 5.781, 2.044], [-9.634, 9.634, 2.044], [-1.927, 1.927, 2.044], [-5.781, 5.781, 2.044], [-5.781, 9.634, 2.044], [-1.927, 7.708, 3.406], [1.927, 3.854, 3.406], [-1.927, 3.854, 3.406], [-5.781, 7.708, 3.406], [-9.634, 7.708, 3.406], [0.0, 3.854, 4.769], [-7.708, 7.708, 4.769], [3.854, 3.854, 4.769], [-3.854, 3.854, 4.769], [-3.854, 7.708, 4.769], [-0.027, 5.771, 6.144], [-7.725, 9.622, 6.154], [-0.002, 1.93, 6.144], [-3.82, 5.78, 6.12], [-7.697, 5.792, 6.147], [-1.95, 1.999, 7.432], [-9.655, 9.562, 7.514], [-5.717, 5.848, 7.463], [-1.939, 5.829, 7.524], [-5.791, 9.605, 7.491], [-5.772, 3.942, 8.802], [1.978, 3.903, 8.851], [-9.679, 7.622, 8.918], [-5.74, 7.72, 8.93], [-1.924, 3.849, 8.938], [0.126, 3.245, 10.124], [-3.751, 8.458, 10.145], [-7.734, 7.105, 10.138], [-7.715, 10.913, 10.236], [-3.998, 3.777, 10.289], [-2.066, 1.805, 10.952], [-8.064, 8.96, 11.788], [-4.695, 5.472, 12.102], [-2.964, 7.283, 12.119], [-0.132, 4.493, 12.221], [3.288, 4.212, 12.3], [-5.802, 7.73, 12.38], [1.131, 2.247, 12.677], [-4.302, 3.076, 12.901], [-8.784, 5.905, 13.322], [-7.28, 10.583, 14.171], [-6.423, 5.208, 14.232], [1.703, 4.96, 14.273], [-3.384, 6.106, 14.361], [-1.33, 3.89, 14.37], [-8.345, 7.944, 14.511], [-5.45, 8.311, 15.58], [0.932, 1.962, 15.662], [-4.248, 3.136, 15.775], [2.927, 3.835, 16.551], [-7.382, 6.418, 16.648], [-2.316, 5.08, 16.714], [0.289, 4.441, 16.671], [-9.907, 7.111, 16.682], [-4.894, 5.741, 16.662], [-1.64, 2.514, 17.555], [-7.94, 9.034, 17.541], [-2.973, 7.686, 17.529], [-0.765, 5.625, 19.017], [-11.05, 8.204, 19.03], [-5.913, 6.942, 19.032], [1.405, 3.279, 18.991], [-5.057, 9.734, 19.024], [-3.815, 4.553, 19.034], [-1.613, 2.511, 20.463], [-8.051, 8.961, 20.474], [-2.943, 7.679, 20.462], [0.324, 4.423, 21.356], [-9.978, 7.034, 21.411], [-4.866, 5.763, 21.365], [-2.267, 5.091, 21.364], [2.884, 3.802, 21.424], [-7.429, 6.406, 21.423], [-4.198, 3.165, 22.167], [0.957, 1.876, 22.342], [-5.499, 8.33, 22.325], [-3.347, 6.294, 23.691], [1.827, 4.983, 23.771], [-8.507, 7.557, 23.857], [-1.182, 3.894, 23.717], [-7.64, 10.36, 23.847], [-6.37, 5.225, 23.75]]}, "structure_relaxed_in_r2scan": {"lattice_angstrom": [[3.854, 3.854, 0.0], [-11.561, 7.707, 0.0], [-5.178, 3.533, 40.029]], "species": ["Hf", "Hf", "Hf", "Ga", "Ga", "Ga", "Ga", "Ga", "Ga", "Hf", "Hf", "Hf", "P", "Hf", "Hf", "Hf", "P", "Hf", "Hf", "P", "P", "P", "Hf", "Ga", "Ga", "Ga", "Ga", "Ga", "P", "P", "P", "P", "P", "Ga", "Ga", "Ga", "Ga", "Ga", "P", "P", "P", "P", "P", "Ga", "Ga", "Ga", "Ga", "Ga", "P", "P", "P", "P", "P", "Ga", "Ga", "Ga", "Ga", "Ga", "P", "P", "P", "P", "P", "Ga", "Ga", "Ga", "Ga", "Ga", "P", "P", "P", "P", "P", "Ga", "Ga", "Ga", "Ga", "Ga", "P", "P", "P", "P", "P", "Ga", "Ga", "Ga", "Ga", "Ga", "P", "P", "P", "P", "P", "Ga", "Ga", "Ga", "Ga", "Ga", "Hf", "P", "P", "P", "P", "P", "Hf", "Hf", "Hf", "P", "Hf", "Hf", "Hf", "Hf", "Hf", "Hf", "Hf", "Hf", "Hf", "Ga", "Ga", "Ga", "Ga", "Ga", "Ga", "Hf", "Hf", "Hf", "Hf", "Hf", "Hf", "Hf", "Hf", "Hf", "Hf", "Hf", "Hf", "Ga", "Ga", "Ga", "Ga", "Ga", "Ga", "Hf", "Hf", "Hf", "Hf", "Hf", "Hf", "Hf", "Hf", "Hf"], "cartesian_positions_angstrom": [[-6.667, 11.212, -15.097], [-0.271, 4.829, -14.795], [-5.478, 6.021, -14.766], [-8.616, 9.294, -14.102], [0.409, 2.253, -14.017], [-2.198, 2.86, -13.828], [-3.59, 8.003, -13.795], [-6.148, 8.642, -13.939], [-0.991, 7.292, -13.677], [2.433, 4.116, -13.377], [-8.064, 6.763, -13.176], [-3.035, 5.431, -12.861], [-10.399, 7.778, -12.427], [0.309, 5.817, -11.488], [-8.313, 9.438, -11.287], [-5.946, 4.729, -11.483], [-1.708, 4.014, -11.221], [-5.375, 8.225, -11.375], [0.099, 2.21, -11.187], [2.038, 4.028, -10.858], [-3.796, 6.456, -10.592], [-7.666, 6.619, -10.577], [-3.685, 4.159, -9.312], [-1.624, 6.007, -9.413], [-6.128, 9.808, -9.108], [-5.884, 5.937, -8.927], [-1.453, 1.838, -8.813], [1.531, 1.885, -8.843], [-1.848, 7.725, -7.499], [-5.775, 7.842, -7.59], [-9.699, 7.677, -7.504], [-1.911, 3.896, -7.497], [1.931, 3.806, -7.466], [-7.727, 11.535, -6.108], [-3.868, 7.712, -6.171], [-7.716, 7.71, -6.18], [0.041, 3.878, -6.124], [-3.82, 3.847, -6.086], [0.0, 1.927, -4.769], [-7.708, 5.781, -4.769], [-7.708, 9.634, -4.769], [0.0, 5.781, -4.769], [-3.854, 5.781, -4.769], [-5.781, 9.634, -3.406], [-1.927, 5.781, -3.406], [-5.781, 5.781, -3.406], [1.927, 1.927, -3.406], [-1.927, 1.927, -3.406], [-9.634, 7.708, -2.044], [-1.927, 7.708, -2.044], [-5.781, 7.708, -2.044], [1.927, 3.854, -2.044], [-1.927, 3.854, -2.044], [-3.854, 7.708, -0.681], [0.0, 3.854, -0.681], [-3.854, 3.854, -0.681], [-7.708, 7.708, -0.681], [3.854, 3.854, -0.681], [-7.708, 5.781, 0.681], [0.0, 5.781, 0.681], [-3.854, 5.781, 0.681], [-7.708, 9.634, 0.681], [0.0, 1.927, 0.681], [-1.927, 5.781, 2.044], [-9.634, 9.634, 2.044], [-1.927, 1.927, 2.044], [-5.781, 5.781, 2.044], [-5.781, 9.634, 2.044], [-1.927, 7.708, 3.406], [1.927, 3.854, 3.406], [-1.927, 3.854, 3.406], [-5.781, 7.708, 3.406], [-9.634, 7.708, 3.406], [0.0, 3.854, 4.769], [-7.708, 7.708, 4.769], [3.854, 3.854, 4.769], [-3.854, 3.854, 4.769], [-3.854, 7.708, 4.769], [-0.02, 5.776, 6.144], [-7.732, 9.617, 6.142], [-0.006, 1.932, 6.139], [-3.82, 5.783, 6.117], [-7.701, 5.79, 6.144], [-1.943, 1.987, 7.465], [-9.663, 9.564, 7.518], [-5.721, 5.847, 7.47], [-1.935, 5.817, 7.527], [-5.805, 9.59, 7.495], [-5.768, 3.932, 8.793], [2.006, 3.883, 8.836], [-9.686, 7.617, 8.909], [-5.743, 7.714, 8.942], [-1.918, 3.858, 8.952], [0.154, 3.264, 10.11], [-3.743, 8.423, 10.147], [-7.754, 7.073, 10.146], [-7.71, 10.875, 10.252], [-4.012, 3.847, 10.321], [-2.073, 1.871, 10.966], [-8.072, 8.952, 11.745], [-4.768, 5.488, 12.112], [-2.955, 7.286, 12.139], [-0.094, 4.508, 12.213], [3.244, 4.199, 12.286], [-5.803, 7.774, 12.37], [1.073, 2.212, 12.67], [-4.294, 3.074, 12.916], [-8.768, 5.942, 13.317], [-7.286, 10.603, 14.172], [-6.417, 5.205, 14.272], [1.717, 4.984, 14.292], [-3.393, 6.115, 14.353], [-1.274, 3.902, 14.368], [-8.351, 7.962, 14.55], [-5.444, 8.335, 15.58], [0.913, 1.951, 15.656], [-4.223, 3.147, 15.794], [2.919, 3.815, 16.56], [-7.391, 6.415, 16.651], [-2.302, 5.088, 16.697], [0.295, 4.438, 16.68], [-9.923, 7.1, 16.687], [-4.895, 5.749, 16.661], [-1.631, 2.522, 17.541], [-7.955, 9.004, 17.55], [-2.97, 7.68, 17.513], [-0.764, 5.621, 19.006], [-11.062, 8.192, 19.039], [-5.931, 6.944, 19.028], [1.407, 3.268, 18.982], [-5.053, 9.737, 19.039], [-3.808, 4.562, 19.009], [-1.604, 2.521, 20.447], [-8.052, 8.96, 20.474], [-2.941, 7.679, 20.455], [0.324, 4.428, 21.341], [-9.984, 7.03, 21.43], [-4.867, 5.765, 21.341], [-2.272, 5.093, 21.335], [2.885, 3.81, 21.418], [-7.438, 6.405, 21.43], [-4.2, 3.17, 22.151], [0.958, 1.887, 22.34], [-5.51, 8.312, 22.325], [-3.339, 6.293, 23.658], [1.819, 4.963, 23.751], [-8.489, 7.574, 23.861], [-1.197, 3.879, 23.684], [-7.637, 10.354, 23.854], [-6.363, 5.215, 23.726]]}}, {"contact_face": "(100)", "contact_strains_percent": [1.9, -3.4], "area_angstrom2": 104.0, "formula": "Ga74Hf51P64", "electron_barrier_eV": 0.93, "hole_barrier_eV": 1.3, "interface_energy_J_per_m2": 0.07, "rough_electron_barriers_at_the_semiconductors_upper_and_lower_faces_from_the_field_in_its_middle_eV": [1.14, 0.72], "k_mesh": [4, 2, 1], "largest_force_eV_per_angstrom": 0.262, "relaxation_settled": true, "thickest_mixed_layer_angstrom": 0.9, "contact_atoms": 69, "contact_atoms_over_3.6_angstrom_from_the_semiconductors": 42, "structure_from_the_learned_potential": {"lattice_angstrom": [[3.854, 7.707, 0.0], [-11.561, 3.854, 0.0], [-4.816, 1.755, 36.071]], "species": ["Ga", "Ga", "Ga", "Ga", "Ga", "Ga", "Hf", "Hf", "Hf", "Hf", "Hf", "Hf", "Hf", "Hf", "Hf", "Hf", "Hf", "Hf", "P", "P", "P", "P", "P", "P", "P", "Hf", "Hf", "Ga", "Ga", "Ga", "Ga", "Ga", "Ga", "Ga", "P", "P", "P", "P", "P", "P", "P", "Ga", "Ga", "Ga", "Ga", "Ga", "Ga", "Ga", "P", "P", "P", "P", "P", "P", "P", "Ga", "Ga", "Ga", "Ga", "Ga", "Ga", "Ga", "P", "P", "P", "P", "P", "P", "P", "Ga", "Ga", "Ga", "Ga", "Ga", "Ga", "Ga", "P", "P", "P", "P", "P", "P", "P", "Ga", "Ga", "Ga", "Ga", "Ga", "Ga", "Ga", "P", "P", "P", "P", "P", "P", "P", "Ga", "Ga", "Ga", "Ga", "Ga", "Ga", "Ga", "P", "P", "P", "P", "P", "P", "P", "Ga", "Ga", "Ga", "Ga", "Ga", "Ga", "Ga", "P", "P", "P", "P", "P", "P", "P", "Ga", "Ga", "Ga", "Ga", "Ga", "Ga", "Ga", "P", "Hf", "P", "P", "P", "P", "P", "P", "P", "Hf", "Hf", "Hf", "Hf", "Hf", "Hf", "Hf", "Hf", "Hf", "Hf", "Hf", "Hf", "Ga", "Ga", "Ga", "Ga", "Ga", "Ga", "Hf", "Hf", "Hf", "Hf", "Hf", "Hf", "Hf", "Hf", "Hf", "Hf", "Hf", "Hf", "Ga", "Ga", "Ga", "Ga", "Ga", "Ga", "Hf", "Hf", "Hf", "Hf", "Hf", "Hf", "Hf", "Hf", "Hf", "Hf", "Hf", "Hf"], "cartesian_positions_angstrom": [[-9.328, 7.661, -14.06], [-6.783, 8.283, -14.025], [-4.171, 8.903, -14.027], [-2.891, 2.507, -13.969], [-0.244, 3.181, -13.97], [-5.421, 1.817, -13.968], [-5.005, 6.398, -13.049], [-2.076, 5.008, -13.03], [-8.483, 10.326, -12.973], [-10.148, 4.937, -12.931], [-7.272, 3.74, -12.955], [0.289, 7.727, -12.687], [-4.461, 3.397, -11.824], [-2.647, 7.949, -11.915], [-7.904, 6.892, -11.879], [-5.724, 9.591, -11.751], [0.882, 4.626, -11.695], [-1.336, 2.057, -11.651], [-6.19, 5.258, -11.016], [-3.526, 5.661, -10.904], [-0.93, 6.176, -10.945], [-3.351, 9.911, -10.612], [-10.3, 6.138, -10.648], [-8.17, 9.093, -10.674], [-3.65, 1.525, -10.359], [-8.481, 4.298, -10.083], [-11.542, 3.823, -9.997], [1.491, 5.64, -9.082], [-5.879, 9.542, -8.997], [-1.764, 1.9, -8.905], [-5.546, 1.928, -8.892], [-2.053, 5.813, -8.902], [-6.5, 5.756, -8.644], [-9.198, 6.128, -8.413], [1.962, 7.634, -7.631], [-9.65, 3.826, -7.533], [-1.936, 3.849, -7.581], [-5.737, 3.833, -7.494], [-1.956, 7.715, -7.54], [-5.806, 7.711, -7.541], [1.903, 4.11, -7.283], [-0.052, -0.02, -6.131], [-0.076, 3.861, -6.093], [-7.675, 3.822, -6.108], [-7.667, 7.744, -6.064], [0.008, 7.692, -6.166], [-3.82, 3.863, -6.121], [-3.866, 7.708, -6.136], [0.0, 1.927, -4.769], [0.0, 5.781, -4.769], [-7.708, 5.781, -4.769], [-7.708, 9.634, -4.769], [-3.854, 1.927, -4.769], [-3.854, 5.781, -4.769], [-3.854, 9.634, -4.769], [-5.781, 9.634, -3.406], [-9.634, 5.781, -3.406], [-1.927, 9.634, -3.406], [-5.781, 5.781, -3.406], [1.927, 5.781, -3.406], [-1.927, 1.927, -3.406], [-1.927, 5.781, -3.406], [-9.634, 3.854, -2.044], [1.927, 3.854, -2.044], [-5.781, 3.854, -2.044], [-5.781, 7.708, -2.044], [1.927, 7.708, -2.044], [-1.927, 3.854, -2.044], [-1.927, 7.708, -2.044], [-3.854, 7.708, -0.681], [-7.708, 3.854, -0.681], [0.0, 7.708, -0.681], [-3.854, 3.854, -0.681], [-7.708, 7.708, -0.681], [3.854, 7.708, -0.681], [0.0, 3.854, -0.681], [-3.854, 9.634, 0.681], [-7.708, 5.781, 0.681], [-3.854, 1.927, 0.681], [-3.854, 5.781, 0.681], [-7.708, 9.634, 0.681], [0.0, 1.927, 0.681], [0.0, 5.781, 0.681], [-1.927, 5.781, 2.044], [-1.927, 9.634, 2.044], [1.927, 5.781, 2.044], [-1.927, 1.927, 2.044], [-5.781, 5.781, 2.044], [-5.781, 9.634, 2.044], [-9.634, 5.781, 2.044], [-1.927, 7.708, 3.406], [-5.781, 3.854, 3.406], [1.927, 7.708, 3.406], [-1.927, 3.854, 3.406], [-5.781, 7.708, 3.406], [-9.634, 3.854, 3.406], [1.927, 3.854, 3.406], [0.0, 3.854, 4.769], [0.0, 7.708, 4.769], [-7.708, 7.708, 4.769], [3.854, 7.708, 4.769], [-3.854, 3.854, 4.769], [-3.854, 7.708, 4.769], [-7.708, 3.854, 4.769], [0.041, 5.769, 6.149], [-3.864, 1.934, 6.123], [-7.713, 9.644, 6.151], [-0.024, 1.922, 6.102], [-3.852, 5.772, 6.153], [-3.901, 9.642, 6.136], [-7.688, 5.774, 6.148], [-9.665, 5.746, 7.436], [-5.817, 2.006, 7.442], [-1.897, 5.703, 7.467], [-1.933, 1.932, 7.47], [-5.816, 9.686, 7.535], [1.961, 5.81, 7.559], [-5.762, 5.711, 7.546], [-1.815, 7.732, 8.694], [-9.578, 7.641, 8.818], [-5.777, 7.717, 8.91], [-1.961, 3.805, 8.888], [1.975, 7.79, 8.919], [-9.619, 3.888, 8.91], [-5.835, 3.808, 8.96], [-7.814, 6.613, 10.056], [-3.589, 7.618, 10.083], [0.058, 3.943, 10.102], [-0.01, 7.924, 10.19], [0.043, 0.279, 10.338], [-3.897, 3.813, 10.353], [-7.749, 4.104, 10.427], [-0.1, 5.918, 11.305], [-5.86, 8.156, 11.498], [-4.279, 6.051, 11.849], [-7.328, 10.086, 12.006], [-4.355, 1.626, 12.193], [0.491, 2.959, 12.287], [-3.485, 8.847, 12.258], [-1.776, 2.398, 12.334], [-8.208, 7.386, 12.415], [-6.67, 5.424, 12.882], [-1.61, 7.014, 12.988], [-8.816, 3.028, 13.06], [1.631, 5.39, 13.07], [-3.614, 4.0, 13.105], [-0.201, 0.603, 13.19], [-5.982, 2.322, 14.196], [-4.407, 7.427, 14.284], [-9.454, 6.15, 14.319], [-2.978, 1.05, 14.349], [-7.169, 8.766, 14.406], [-0.816, 3.648, 14.448], [0.006, 6.215, 15.24], [-2.576, 5.566, 15.257], [-5.167, 4.863, 15.271], [-7.682, 4.256, 15.299], [2.576, 6.821, 15.335], [-10.252, 3.635, 15.384], [1.764, 4.303, 16.394], [-4.663, 9.435, 16.396], [-3.393, 3.025, 16.4], [-0.469, 1.632, 16.451], [-6.868, 6.756, 16.449], [-1.764, 8.079, 16.351], [-1.108, 4.878, 17.612], [-7.524, 10.012, 17.664], [-6.234, 3.611, 17.646], [1.092, 7.493, 17.64], [-9.146, 4.933, 17.662], [-4.031, 6.214, 17.602], [-4.501, 1.689, 18.68], [0.643, 2.974, 18.692], [-5.752, 8.116, 18.717], [-3.199, 8.762, 18.708], [-1.934, 2.33, 18.722], [-8.346, 7.468, 18.725], [-1.477, 6.846, 19.707], [-0.168, 0.421, 19.759], [-6.588, 5.576, 19.773], [-3.677, 4.253, 19.719], [1.448, 5.516, 19.731], [-8.791, 2.963, 19.759], [-4.296, 7.519, 21.066], [-3.041, 0.976, 20.993], [-9.482, 6.125, 21.005], [-5.941, 2.431, 21.006], [-0.83, 3.645, 20.994], [-7.239, 8.781, 20.992]]}, "structure_relaxed_in_r2scan": {"lattice_angstrom": [[3.854, 7.707, 0.0], [-11.561, 3.854, 0.0], [-4.777, 1.776, 36.055]], "species": ["Ga", "Ga", "Ga", "Ga", "Ga", "Ga", "Hf", "Hf", "Hf", "Hf", "Hf", "Hf", "Hf", "Hf", "Hf", "Hf", "Hf", "Hf", "P", "P", "P", "P", "P", "P", "P", "Hf", "Hf", "Ga", "Ga", "Ga", "Ga", "Ga", "Ga", "Ga", "P", "P", "P", "P", "P", "P", "P", "Ga", "Ga", "Ga", "Ga", "Ga", "Ga", "Ga", "P", "P", "P", "P", "P", "P", "P", "Ga", "Ga", "Ga", "Ga", "Ga", "Ga", "Ga", "P", "P", "P", "P", "P", "P", "P", "Ga", "Ga", "Ga", "Ga", "Ga", "Ga", "Ga", "P", "P", "P", "P", "P", "P", "P", "Ga", "Ga", "Ga", "Ga", "Ga", "Ga", "Ga", "P", "P", "P", "P", "P", "P", "P", "Ga", "Ga", "Ga", "Ga", "Ga", "Ga", "Ga", "P", "P", "P", "P", "P", "P", "P", "Ga", "Ga", "Ga", "Ga", "Ga", "Ga", "Ga", "P", "P", "P", "P", "P", "P", "P", "Ga", "Ga", "Ga", "Ga", "Ga", "Ga", "Ga", "P", "Hf", "P", "P", "P", "P", "P", "P", "P", "Hf", "Hf", "Hf", "Hf", "Hf", "Hf", "Hf", "Hf", "Hf", "Hf", "Hf", "Hf", "Ga", "Ga", "Ga", "Ga", "Ga", "Ga", "Hf", "Hf", "Hf", "Hf", "Hf", "Hf", "Hf", "Hf", "Hf", "Hf", "Hf", "Hf", "Ga", "Ga", "Ga", "Ga", "Ga", "Ga", "Hf", "Hf", "Hf", "Hf", "Hf", "Hf", "Hf", "Hf", "Hf", "Hf", "Hf", "Hf"], "cartesian_positions_angstrom": [[-9.359, 7.63, -14.071], [-6.82, 8.238, -14.03], [-4.198, 8.887, -14.035], [-2.928, 2.48, -13.968], [-0.266, 3.151, -13.958], [-5.437, 1.791, -13.969], [-5.007, 6.38, -13.06], [-2.103, 4.981, -13.02], [-8.506, 10.266, -13.006], [-10.172, 4.916, -12.922], [-7.293, 3.698, -12.936], [0.306, 7.719, -12.673], [-4.489, 3.344, -11.805], [-2.662, 7.928, -11.91], [-7.945, 6.862, -11.865], [-5.772, 9.57, -11.815], [0.887, 4.621, -11.692], [-1.401, 2.115, -11.638], [-6.221, 5.231, -11.037], [-3.566, 5.636, -10.939], [-0.923, 6.162, -10.976], [-3.422, 9.86, -10.592], [-10.371, 6.146, -10.641], [-8.178, 9.061, -10.674], [-3.668, 1.485, -10.317], [-8.589, 4.256, -10.142], [-11.647, 3.829, -10.122], [1.5, 5.62, -9.061], [-5.931, 9.624, -8.981], [-1.798, 1.901, -8.876], [-5.588, 1.93, -8.918], [-2.057, 5.832, -8.95], [-6.496, 5.742, -8.717], [-9.15, 6.139, -8.455], [1.961, 7.617, -7.622], [-9.62, 3.873, -7.518], [-1.936, 3.87, -7.584], [-5.76, 3.839, -7.495], [-1.949, 7.722, -7.534], [-5.812, 7.719, -7.593], [1.924, 4.094, -7.268], [-0.035, -0.017, -6.155], [-0.071, 3.857, -6.102], [-7.676, 3.818, -6.11], [-7.647, 7.742, -6.075], [0.008, 7.692, -6.176], [-3.835, 3.864, -6.139], [-3.865, 7.712, -6.158], [0.0, 1.927, -4.769], [0.0, 5.781, -4.769], [-7.708, 5.781, -4.769], [-7.708, 9.634, -4.769], [-3.854, 1.927, -4.769], [-3.854, 5.781, -4.769], [-3.854, 9.634, -4.769], [-5.781, 9.634, -3.406], [-9.634, 5.781, -3.406], [-1.927, 9.634, -3.406], [-5.781, 5.781, -3.406], [1.927, 5.781, -3.406], [-1.927, 1.927, -3.406], [-1.927, 5.781, -3.406], [-9.634, 3.854, -2.044], [1.927, 3.854, -2.044], [-5.781, 3.854, -2.044], [-5.781, 7.708, -2.044], [1.927, 7.708, -2.044], [-1.927, 3.854, -2.044], [-1.927, 7.708, -2.044], [-3.854, 7.708, -0.681], [-7.708, 3.854, -0.681], [0.0, 7.708, -0.681], [-3.854, 3.854, -0.681], [-7.708, 7.708, -0.681], [3.854, 7.708, -0.681], [0.0, 3.854, -0.681], [-3.854, 9.634, 0.681], [-7.708, 5.781, 0.681], [-3.854, 1.927, 0.681], [-3.854, 5.781, 0.681], [-7.708, 9.634, 0.681], [0.0, 1.927, 0.681], [0.0, 5.781, 0.681], [-1.927, 5.781, 2.044], [-1.927, 9.634, 2.044], [1.927, 5.781, 2.044], [-1.927, 1.927, 2.044], [-5.781, 5.781, 2.044], [-5.781, 9.634, 2.044], [-9.634, 5.781, 2.044], [-1.927, 7.708, 3.406], [-5.781, 3.854, 3.406], [1.927, 7.708, 3.406], [-1.927, 3.854, 3.406], [-5.781, 7.708, 3.406], [-9.634, 3.854, 3.406], [1.927, 3.854, 3.406], [0.0, 3.854, 4.769], [0.0, 7.708, 4.769], [-7.708, 7.708, 4.769], [3.854, 7.708, 4.769], [-3.854, 3.854, 4.769], [-3.854, 7.708, 4.769], [-7.708, 3.854, 4.769], [0.043, 5.772, 6.139], [-3.876, 1.935, 6.122], [-7.706, 9.652, 6.142], [-0.031, 1.924, 6.095], [-3.854, 5.771, 6.143], [-3.904, 9.646, 6.141], [-7.688, 5.775, 6.146], [-9.675, 5.75, 7.437], [-5.823, 2.015, 7.463], [-1.897, 5.696, 7.46], [-1.945, 1.935, 7.47], [-5.823, 9.702, 7.562], [1.966, 5.819, 7.549], [-5.758, 5.71, 7.562], [-1.823, 7.719, 8.69], [-9.592, 7.663, 8.789], [-5.793, 7.725, 8.902], [-1.959, 3.804, 8.891], [1.958, 7.793, 8.912], [-9.643, 3.925, 8.934], [-5.852, 3.813, 8.99], [-7.837, 6.663, 10.052], [-3.599, 7.619, 10.077], [0.061, 3.892, 10.128], [-0.02, 7.896, 10.191], [0.008, 0.333, 10.337], [-3.891, 3.817, 10.347], [-7.794, 4.153, 10.485], [-0.093, 5.87, 11.315], [-5.809, 8.15, 11.512], [-4.271, 6.064, 11.877], [-7.284, 10.107, 11.972], [-4.287, 1.662, 12.121], [0.606, 2.797, 12.184], [-3.398, 8.856, 12.269], [-1.993, 2.205, 12.225], [-8.145, 7.384, 12.4], [-6.612, 5.443, 12.933], [-1.603, 6.959, 13.013], [-8.795, 2.98, 13.089], [1.717, 5.442, 13.025], [-3.635, 4.032, 13.118], [-0.218, 0.562, 13.184], [-5.919, 2.328, 14.216], [-4.374, 7.429, 14.295], [-9.44, 6.152, 14.272], [-3.041, 1.015, 14.353], [-7.144, 8.782, 14.396], [-0.821, 3.584, 14.256], [0.01, 6.156, 15.194], [-2.554, 5.532, 15.256], [-5.143, 4.879, 15.305], [-7.674, 4.255, 15.286], [2.582, 6.823, 15.336], [-10.248, 3.639, 15.392], [1.769, 4.301, 16.373], [-4.658, 9.434, 16.389], [-3.378, 3.006, 16.379], [-0.46, 1.648, 16.396], [-6.863, 6.757, 16.433], [-1.753, 8.055, 16.349], [-1.117, 4.85, 17.602], [-7.533, 10.009, 17.664], [-6.241, 3.607, 17.648], [1.105, 7.496, 17.626], [-9.134, 4.948, 17.656], [-3.987, 6.218, 17.616], [-4.492, 1.691, 18.665], [0.646, 2.974, 18.67], [-5.747, 8.114, 18.699], [-3.192, 8.764, 18.69], [-1.925, 2.31, 18.696], [-8.337, 7.47, 18.712], [-1.456, 6.849, 19.687], [-0.128, 0.434, 19.749], [-6.566, 5.593, 19.774], [-3.681, 4.234, 19.7], [1.449, 5.496, 19.712], [-8.802, 2.95, 19.718], [-4.286, 7.523, 21.062], [-3.048, 0.959, 20.978], [-9.488, 6.116, 20.989], [-5.944, 2.436, 20.966], [-0.834, 3.632, 20.979], [-7.223, 8.79, 20.988]]}}, {"contact_face": "(101)", "contact_strains_percent": [6.8, -2.1], "area_angstrom2": 89.1, "formula": "Ga66Hf41P56", "electron_barrier_eV": 0.93, "hole_barrier_eV": 1.31, "interface_energy_J_per_m2": 0.1, "rough_electron_barriers_at_the_semiconductors_upper_and_lower_faces_from_the_field_in_its_middle_eV": [0.63, 1.22], "k_mesh": [4, 4, 1], "largest_force_eV_per_angstrom": 0.098, "relaxation_settled": true, "thickest_mixed_layer_angstrom": 2.1, "contact_atoms": 59, "contact_atoms_over_3.6_angstrom_from_the_semiconductors": 30, "structure_from_the_learned_potential": {"lattice_angstrom": [[3.854, 7.707, 0.0], [-7.707, 7.707, 0.0], [1.486, -4.521, 36.339]], "species": ["Hf", "Hf", "Hf", "Hf", "Hf", "Ga", "Ga", "Ga", "Hf", "Hf", "Hf", "P", "Hf", "P", "P", "Hf", "P", "P", "P", "P", "Hf", "Hf", "P", "Ga", "Ga", "Ga", "Ga", "Ga", "Ga", "P", "P", "P", "P", "P", "P", "Ga", "Ga", "Ga", "Ga", "Ga", "Ga", "P", "P", "P", "P", "P", "P", "Ga", "Ga", "Ga", "Ga", "Ga", "Ga", "P", "P", "P", "P", "P", "P", "Ga", "Ga", "Ga", "Ga", "Ga", "Ga", "P", "P", "P", "P", "P", "P", "Ga", "Ga", "Ga", "Ga", "Ga", "Ga", "P", "P", "P", "P", "P", "P", "Ga", "Ga", "Ga", "Ga", "Ga", "Ga", "P", "P", "P", "P", "P", "P", "Ga", "Ga", "Ga", "Ga", "Ga", "Ga", "P", "P", "P", "P", "P", "P", "Ga", "Ga", "Ga", "Ga", "Ga", "Hf", "Ga", "Hf", "P", "P", "P", "P", "P", "Hf", "Hf", "P", "Hf", "Ga", "Hf", "Hf", "Ga", "Ga", "Hf", "Hf", "Hf", "Hf", "Ga", "Ga", "Ga", "Hf", "Hf", "Hf", "Hf", "Hf", "Hf", "Ga", "Ga", "Ga", "Hf", "Hf", "Hf", "Hf", "Hf", "Hf", "Ga", "Ga", "Ga", "Hf", "Hf", "Hf", "Hf", "Hf", "Hf", "Ga", "Ga", "Ga"], "cartesian_positions_angstrom": [[-1.198, 1.981, -14.641], [-2.35, 7.062, -14.57], [-3.585, 12.192, -14.346], [-3.883, 15.118, -13.148], [-0.936, 4.811, -12.971], [-4.341, 8.167, -12.969], [0.644, 10.702, -12.707], [1.914, 5.298, -12.692], [-2.202, 9.94, -12.629], [-4.268, 5.442, -12.308], [0.403, 7.668, -12.128], [-0.762, 2.224, -12.146], [-5.85, 10.19, -11.999], [-2.218, 7.243, -11.952], [-5.925, 7.405, -11.35], [-3.395, 12.694, -11.234], [2.597, 6.903, -10.821], [-0.03, 9.593, -10.5], [-0.263, 5.641, -10.393], [-3.677, 10.361, -10.364], [-1.905, 3.572, -10.126], [-3.936, 7.824, -10.006], [-3.903, 5.251, -9.801], [2.453, 8.806, -9.3], [-6.293, 9.774, -9.151], [-1.79, 9.881, -8.91], [1.677, 5.6, -8.938], [-2.277, 13.402, -8.81], [-1.887, 5.922, -8.64], [-5.769, 7.786, -7.665], [-1.992, 7.904, -7.518], [-1.865, 3.844, -7.491], [-5.758, 11.461, -7.538], [1.87, 7.482, -7.47], [-1.883, 11.596, -7.351], [-0.015, -0.01, -6.158], [0.049, 3.854, -6.14], [-0.002, 7.723, -6.106], [-3.774, 3.858, -6.11], [-3.941, 7.731, -6.123], [-3.863, 11.536, -6.116], [0.0, 1.927, -4.769], [0.0, 5.781, -4.769], [0.0, 9.634, -4.769], [-3.854, 5.781, -4.769], [-3.854, 9.634, -4.769], [-3.854, 13.488, -4.769], [-5.781, 5.781, -3.406], [-5.781, 9.634, -3.406], [1.927, 5.781, -3.406], [-1.927, 1.927, -3.406], [-1.927, 5.781, -3.406], [-1.927, 9.634, -3.406], [-5.781, 7.708, -2.044], [1.927, 3.854, -2.044], [1.927, 7.708, -2.044], [-1.927, 3.854, -2.044], [-1.927, 7.708, -2.044], [-1.927, 11.561, -2.044], [-3.854, 3.854, -0.681], [-3.854, 7.708, -0.681], [-3.854, 11.561, -0.681], [0.0, 0.0, -0.681], [0.0, 3.854, -0.681], [0.0, 7.708, -0.681], [-3.854, 5.781, 0.681], [-3.854, 9.634, 0.681], [-3.854, 13.488, 0.681], [0.0, 1.927, 0.681], [0.0, 5.781, 0.681], [0.0, 9.634, 0.681], [1.927, 9.634, 2.044], [-1.927, 5.781, 2.044], [-1.927, 9.634, 2.044], [-5.781, 5.781, 2.044], [-5.781, 9.634, 2.044], [1.927, 5.781, 2.044], [-1.927, 3.854, 3.406], [-1.927, 7.708, 3.406], [-1.927, 11.561, 3.406], [-5.781, 7.708, 3.406], [1.927, 3.854, 3.406], [1.927, 7.708, 3.406], [0.0, 0.0, 4.769], [0.0, 3.854, 4.769], [0.0, 7.708, 4.769], [-3.854, 3.854, 4.769], [-3.854, 7.708, 4.769], [-3.854, 11.561, 4.769], [-0.064, 1.908, 6.162], [0.022, 5.769, 6.102], [-0.016, 9.642, 6.132], [-3.824, 5.787, 6.156], [-3.855, 9.657, 6.155], [-3.836, 13.477, 6.147], [-5.813, 9.642, 7.442], [1.93, 5.706, 7.453], [-5.764, 5.787, 7.475], [-1.916, 9.642, 7.497], [-1.856, 5.756, 7.486], [-2.008, 1.96, 7.551], [-1.908, 7.708, 8.797], [-1.832, 3.886, 8.883], [1.866, 7.593, 8.879], [-5.775, 7.776, 8.923], [-1.819, 11.581, 8.935], [1.832, 3.77, 8.94], [-0.113, 0.832, 10.05], [-3.88, 11.406, 10.194], [-3.711, 7.549, 10.264], [-0.125, 7.854, 10.305], [-3.475, 4.169, 10.544], [-2.019, 13.494, 10.681], [-0.228, 3.478, 10.675], [1.699, 5.636, 10.817], [0.548, 9.727, 11.503], [-3.098, 9.48, 11.519], [-4.002, 14.602, 11.827], [-0.705, 6.738, 12.438], [-6.263, 9.906, 12.699], [-3.261, 6.233, 12.731], [-1.033, 1.408, 12.773], [-1.568, 12.262, 12.814], [-4.124, 11.549, 12.935], [-2.624, 3.607, 13.333], [-1.239, 9.45, 13.383], [0.114, 4.411, 13.446], [-4.212, 8.707, 13.48], [2.272, 6.136, 13.58], [-6.302, 6.836, 13.886], [0.165, 7.218, 15.049], [-0.97, 12.213, 15.231], [-6.187, 9.814, 15.255], [-2.025, 5.254, 15.314], [3.088, 7.839, 15.362], [-3.325, 10.33, 15.387], [-2.254, 2.435, 15.832], [-3.592, 7.528, 15.864], [-4.775, 12.727, 15.949], [0.19, 4.405, 16.984], [-6.236, 6.916, 17.053], [-1.085, 9.477, 16.996], [-1.341, 6.711, 17.446], [-0.072, 1.569, 17.498], [-2.618, 11.792, 17.516], [-3.496, 4.748, 17.853], [1.556, 7.329, 17.804], [-4.811, 9.848, 17.914], [-4.901, 12.734, 19.108], [-3.513, 7.546, 19.192], [-2.259, 2.455, 19.116], [-0.606, 8.187, 19.528], [0.682, 3.065, 19.496], [-1.88, 13.328, 19.498], [-0.861, 5.395, 19.955], [-7.276, 7.96, 20.009], [-2.174, 10.506, 19.994], [1.609, 7.315, 21.118], [-4.861, 9.877, 21.212], [-3.553, 4.77, 21.054], [0.072, 9.688, 21.575], [1.318, 4.527, 21.692], [-5.042, 7.036, 21.634]]}, "structure_relaxed_in_r2scan": {"lattice_angstrom": [[3.854, 7.707, 0.0], [-7.707, 7.707, 0.0], [1.503, -4.525, 36.314]], "species": ["Hf", "Hf", "Hf", "Hf", "Hf", "Ga", "Ga", "Ga", "Hf", "Hf", "Hf", "P", "Hf", "P", "P", "Hf", "P", "P", "P", "P", "Hf", "Hf", "P", "Ga", "Ga", "Ga", "Ga", "Ga", "Ga", "P", "P", "P", "P", "P", "P", "Ga", "Ga", "Ga", "Ga", "Ga", "Ga", "P", "P", "P", "P", "P", "P", "Ga", "Ga", "Ga", "Ga", "Ga", "Ga", "P", "P", "P", "P", "P", "P", "Ga", "Ga", "Ga", "Ga", "Ga", "Ga", "P", "P", "P", "P", "P", "P", "Ga", "Ga", "Ga", "Ga", "Ga", "Ga", "P", "P", "P", "P", "P", "P", "Ga", "Ga", "Ga", "Ga", "Ga", "Ga", "P", "P", "P", "P", "P", "P", "Ga", "Ga", "Ga", "Ga", "Ga", "Ga", "P", "P", "P", "P", "P", "P", "Ga", "Ga", "Ga", "Ga", "Ga", "Hf", "Ga", "Hf", "P", "P", "P", "P", "P", "Hf", "Hf", "P", "Hf", "Ga", "Hf", "Hf", "Ga", "Ga", "Hf", "Hf", "Hf", "Hf", "Ga", "Ga", "Ga", "Hf", "Hf", "Hf", "Hf", "Hf", "Hf", "Ga", "Ga", "Ga", "Hf", "Hf", "Hf", "Hf", "Hf", "Hf", "Ga", "Ga", "Ga", "Hf", "Hf", "Hf", "Hf", "Hf", "Hf", "Ga", "Ga", "Ga"], "cartesian_positions_angstrom": [[-1.129, 1.984, -14.609], [-2.275, 7.083, -14.547], [-3.491, 12.212, -14.337], [-3.84, 15.118, -13.131], [-0.918, 4.792, -12.963], [-4.344, 8.174, -13.002], [0.675, 10.707, -12.71], [1.95, 5.257, -12.688], [-2.167, 9.94, -12.718], [-4.23, 5.447, -12.331], [0.426, 7.668, -12.14], [-0.76, 2.216, -12.094], [-5.85, 10.18, -12.002], [-2.217, 7.258, -11.966], [-5.867, 7.438, -11.335], [-3.353, 12.708, -11.231], [2.606, 6.891, -10.817], [-0.035, 9.62, -10.526], [-0.257, 5.633, -10.409], [-3.658, 10.372, -10.441], [-1.912, 3.582, -10.12], [-3.86, 7.842, -10.017], [-3.945, 5.248, -9.8], [2.482, 8.801, -9.347], [-6.338, 9.712, -9.145], [-1.815, 9.902, -8.95], [1.679, 5.612, -8.931], [-2.286, 13.401, -8.778], [-1.902, 5.907, -8.632], [-5.811, 7.774, -7.628], [-1.995, 7.914, -7.538], [-1.871, 3.857, -7.47], [-5.762, 11.44, -7.558], [1.864, 7.503, -7.48], [-1.898, 11.575, -7.338], [-0.03, -0.015, -6.161], [0.055, 3.852, -6.152], [-0.005, 7.726, -6.128], [-3.786, 3.86, -6.116], [-3.946, 7.734, -6.148], [-3.883, 11.532, -6.126], [0.0, 1.927, -4.769], [0.0, 5.781, -4.769], [0.0, 9.634, -4.769], [-3.854, 5.781, -4.769], [-3.854, 9.634, -4.769], [-3.854, 13.488, -4.769], [-5.781, 5.781, -3.406], [-5.781, 9.634, -3.406], [1.927, 5.781, -3.406], [-1.927, 1.927, -3.406], [-1.927, 5.781, -3.406], [-1.927, 9.634, -3.406], [-5.781, 7.708, -2.044], [1.927, 3.854, -2.044], [1.927, 7.708, -2.044], [-1.927, 3.854, -2.044], [-1.927, 7.708, -2.044], [-1.927, 11.561, -2.044], [-3.854, 3.854, -0.681], [-3.854, 7.708, -0.681], [-3.854, 11.561, -0.681], [0.0, 0.0, -0.681], [0.0, 3.854, -0.681], [0.0, 7.708, -0.681], [-3.854, 5.781, 0.681], [-3.854, 9.634, 0.681], [-3.854, 13.488, 0.681], [0.0, 1.927, 0.681], [0.0, 5.781, 0.681], [0.0, 9.634, 0.681], [1.927, 9.634, 2.044], [-1.927, 5.781, 2.044], [-1.927, 9.634, 2.044], [-5.781, 5.781, 2.044], [-5.781, 9.634, 2.044], [1.927, 5.781, 2.044], [-1.927, 3.854, 3.406], [-1.927, 7.708, 3.406], [-1.927, 11.561, 3.406], [-5.781, 7.708, 3.406], [1.927, 3.854, 3.406], [1.927, 7.708, 3.406], [0.0, 0.0, 4.769], [0.0, 3.854, 4.769], [0.0, 7.708, 4.769], [-3.854, 3.854, 4.769], [-3.854, 7.708, 4.769], [-3.854, 11.561, 4.769], [-0.058, 1.912, 6.155], [0.025, 5.772, 6.107], [-0.027, 9.645, 6.126], [-3.833, 5.788, 6.154], [-3.856, 9.655, 6.142], [-3.842, 13.478, 6.139], [-5.806, 9.647, 7.444], [1.936, 5.717, 7.478], [-5.78, 5.794, 7.494], [-1.93, 9.635, 7.509], [-1.864, 5.766, 7.492], [-2.012, 1.965, 7.546], [-1.95, 7.702, 8.809], [-1.839, 3.897, 8.885], [1.842, 7.619, 8.859], [-5.815, 7.776, 8.911], [-1.852, 11.587, 8.927], [1.812, 3.783, 8.935], [-0.131, 0.844, 10.061], [-3.903, 11.383, 10.185], [-3.761, 7.571, 10.3], [-0.16, 7.885, 10.3], [-3.528, 4.125, 10.505], [-2.007, 13.49, 10.685], [-0.246, 3.463, 10.69], [1.621, 5.673, 10.826], [0.539, 9.723, 11.498], [-3.054, 9.489, 11.486], [-4.035, 14.559, 11.806], [-0.655, 6.726, 12.416], [-6.243, 9.846, 12.725], [-3.201, 6.194, 12.729], [-1.013, 1.405, 12.787], [-1.556, 12.284, 12.81], [-4.102, 11.556, 12.933], [-2.654, 3.576, 13.411], [-1.263, 9.464, 13.404], [0.099, 4.376, 13.439], [-4.166, 8.69, 13.46], [2.283, 6.143, 13.591], [-6.296, 6.862, 13.853], [0.14, 7.208, 15.009], [-0.999, 12.242, 15.229], [-6.197, 9.781, 15.265], [-2.029, 5.244, 15.313], [3.063, 7.824, 15.367], [-3.323, 10.294, 15.382], [-2.237, 2.409, 15.877], [-3.599, 7.485, 15.851], [-4.768, 12.686, 15.924], [0.171, 4.371, 16.977], [-6.291, 6.896, 17.006], [-1.111, 9.46, 16.986], [-1.342, 6.697, 17.442], [-0.065, 1.561, 17.52], [-2.615, 11.801, 17.517], [-3.514, 4.723, 17.825], [1.527, 7.314, 17.762], [-4.785, 9.839, 17.921], [-4.856, 12.767, 19.092], [-3.448, 7.578, 19.226], [-2.216, 2.463, 19.127], [-0.572, 8.18, 19.511], [0.72, 3.066, 19.475], [-1.837, 13.331, 19.47], [-0.772, 5.4, 19.984], [-7.212, 7.958, 19.991], [-2.113, 10.502, 19.964], [1.656, 7.339, 21.111], [-4.827, 9.871, 21.191], [-3.513, 4.82, 21.045], [0.12, 9.704, 21.55], [1.395, 4.526, 21.673], [-5.028, 7.046, 21.619]]}}], "notes_on_the_results": {"notes": ["in 3 of its 4 cells the two crystals have mixed, so the interface isn't abrupt: the barrier there is that of the mixed layer found, and not of the contact's own crystal and face, and the interface energy includes the heat of that reaction, as far as this thin cell and short search let it go", "the search could add or remove atoms at the chemical potentials given, as if from a reservoir, and the interface energy includes what that gained; had the two crystals been their only source, with pure elements left over, the same cells would give 0.61 J/m², or less if those elements reacted in turn"]}, "run_times": ["structure search with the learned potential PET-MAD, 4 runs (147 to 189 atoms): 682 to 908 s each on 16 vCPUs (AMD EPYC).", "r²SCAN relaxation in our DFT code, 4 runs (147 to 189 atoms): 293 to 1,373 s each on 16 vCPUs (Intel Xeon).", "r²SCAN single point in our DFT code (147 atoms): 1,501 s on 16 vCPUs (Intel Xeon).", "r²SCAN single point in our DFT code (150 atoms): 243 s on 16 vCPUs (AMD EPYC).", "r²SCAN single point in our DFT code, 2 runs (163 to 189 atoms): 202 to 433 s each on 60 vCPUs (Intel Xeon)."]}